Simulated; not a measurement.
{"formula": "Ce2Te7O17Cl2", "space_group": "P2/c", "property": "effective masses", "method": {"name": "r²SCAN without spin–orbit coupling or phonons, as the bare bands' conductivity masses, averaged over each edge's carriers at 300 K", "program": "The DFT code and BoltzTraP2 26.3.1"}, "notes": ["A carrier's mass is the harmonic mean over directions.", "The distance to the next band is the least at one k-point, among the states within 0.1 eV of the edge.", "A density-of-states mass gives the effective density of states at 300 K, and can lie under the conductivity mass where a band isn't parabolic.", "Spin–orbit coupling on its heavy atoms can change the masses markedly.", "Values are capped at 50 mₑ. A heavier mass is only rough, and the interpolation's noise can make it far too light.", "Coordinates of k are in the reciprocal axes of the conventional cell.", "The remaining notes are on the crystal's structure and ground state.", "The gap in r²SCAN is typically 20 to 30% too narrow, by our tests.", "With spin–orbit coupling a gap in r²SCAN is usually too narrow, so it needn't be nearer the real one than the gap without."], "caution": "Some of these results are doubtful; see the notes after them.", "values": {"electron_mass_mₑ": "over 50", "electron_masses_by_direction_mₑ": {"along b": "over 50", "at 5° from c": "over 50", "at 5° from the normal to the bc plane": "over 50"}, "electron_density_of_states_mass_mₑ": 41, "effective_density_of_conduction_states_at_300_K_per_cm3": 6.6e+21, "conduction_bottom_at": "zone-boundary point k = (0.5, 0.5, 0)", "distance_to_the_next_conduction_band_eV": 0.0, "hole_mass_mₑ": 2.4, "hole_masses_by_direction_mₑ": {"along b": 1.0, "along a": 4.0, "normal to the ab plane": 23}, "hole_density_of_states_mass_mₑ": 3.6, "effective_density_of_valence_states_at_300_K_per_cm3": 1.7e+20, "valence_top_at": "zone-boundary point k = (0, 0.5, 0.5)", "distance_to_the_next_valence_band_eV": 0.0}, "structure": {"cell": {"a": 9.751, "b": 5.371, "c": 20.331, "beta": 111.67}, "sites": [["Ce", "4g", 0.0058, 0.1373, 0.4091], ["Te", "2e", 0, 0.4458, 0.25], ["Te", "4g", 0.2702, 0.322, 0.5815], ["Te", "4g", 0.2918, 0.3964, 0.9114], ["Te", "4g", 0.3277, 0.0097, 0.757], ["Cl", "4g", 0.471, 0.1731, 0.0822], ["O", "2f", 0.5, 0.8121, 0.25], ["O", "4g", 0.0986, 0.2116, 0.2148], ["O", "4g", 0.1188, 0.095, 0.5331], ["O", "4g", 0.1427, 0.4314, 0.0894], ["O", "4g", 0.1431, 0.165, 0.9013], ["O", "4g", 0.1607, 0.3645, 0.3499], ["O", "4g", 0.2133, 0.1222, 0.6641], ["O", "4g", 0.229, 0.4048, 0.4788], ["O", "4g", 0.2782, 0.272, 0.8034]], "relaxed_in": "r²SCAN", "starting_structure": "a measured one from the Crystallography Open Database"}, "ground_state": {"method": "r²SCAN", "program": "dft", "energy_above_hull_meV_per_atom": 0, "magnetic_order": "none"}, "notes_on_the_results": {"notes": ["The conduction band comes within 0.02 eV of its bottom at the zone-boundary point k = (0, 0.5, 0) too.", "Electrons, whose edge lies at the zone-boundary point k = (0.5, 0.5, 0): 2200 mₑ along b, 3100 at 5° from c and 12000 at 5° from the normal to the bc plane, with a harmonic mean of 3500. Their band comes within 0.02 eV of that edge at the zone-boundary point k = (0, 0.5, 0), where the gap counts as direct. Their density-of-states mass, with all bands and valleys, is 41.2 mₑ. Two bands meet at the edge, to within 5 meV.", "The valence band comes within 0.02 eV of its top at the zone-boundary point k = (0, 0.5, 0) too.", "Two bands meet at the valence top, to within 5 meV.", "The gap of these bands, 1.54 eV, is well under HSE06's with spin–orbit coupling, 2.62, so their edges may be other states than the real ones, or have other shapes.", "The conduction band may be cerium's 4f, which r²SCAN misplaces.", "A check of the slopes at some points suggests that the interpolation makes the electrons about 9% too heavy.", "The remaining notes are on the crystal's structure and ground state.", "The ground state's band edges weren't searched for again with spin–orbit coupling, so its gap with that may be too wide."], "on_the_method": {"known_error": "We have no test on bands as narrow as its electrons', whose masses depend strongly on the functional, and whose real carriers often hop as small polarons."}}, "run_times": {"this_property": ["r²SCAN single point with band energies, 6 runs (56 atoms, 15 k-points): from 10 s (bands at 1 k-point) to 6.5 min (bands at 320 k-points) on 16 vCPUs, summing to 12 min.", "BoltzTraP2, band interpolation and Boltzmann transport (56 atoms, 36 bands, 187 irreducible k-points): 7 s on 4 vCPUs (Intel Xeon).", "Together these used 3.3 vCPU-hours."]}}